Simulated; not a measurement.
{"formula": "K6Pb2O5", "space_group": "P-1", "property": "electric field gradients and quadrupole couplings", "method": {"name": "r²SCAN", "program": "dft", "known_error": "In our tests on 74 crystals, 83 quadrupole couplings of various elements lay typically 10% from the measured ones, and within 25% four times in five, though small ones can be far off."}, "notes": ["The gradients are for atoms at rest. Vzz is the tensor's principal value of largest size. A coupling is the size of eQVzz/h, for the isotope's tabulated quadrupole moment Q (Stone, IAEA, INDC(NDS)-0833, 2021). A site's number counts its element's sites in the structure's order.", "Spin–orbit coupling is left out, which can move the gradients at and beside Pb. In our tests it moved some heavy elements' by next to nothing, and Bi's in Bi₂Se₃ by over half.", "We haven't compared a gradient at Pb1 and Pb2 with measurement, so the known error doesn't cover it.", "The remaining notes are on the crystal's structure and ground state.", "The gap in r²SCAN is typically 20 to 30% too narrow, by our tests."], "caution": "Some of these results are doubtful; see the notes after them.", "values": {"sites": {"K1": {"Vzz_1e21_V_per_m2": -3.24, "asymmetry": 0.55, "Vzz_axis": "towards a neighbouring O", "isotope": "39K", "quadrupole_coupling_size_MHz": 4.72, "highest_NQR_line_MHz": 2.48}, "K2": {"Vzz_1e21_V_per_m2": -5.96, "asymmetry": 0.99, "isotope": "39K", "quadrupole_coupling_size_MHz": 8.68, "highest_NQR_line_MHz": 5.0}, "K3": {"Vzz_1e21_V_per_m2": -4.67, "asymmetry": 0.53, "Vzz_axis": "towards a neighbouring O", "isotope": "39K", "quadrupole_coupling_size_MHz": 6.81, "highest_NQR_line_MHz": 3.56}, "K4": {"Vzz_1e21_V_per_m2": -3.51, "asymmetry": 0.7, "Vzz_axis": "towards a neighbouring O", "isotope": "39K", "quadrupole_coupling_size_MHz": 5.12, "highest_NQR_line_MHz": 2.76}, "K5": {"Vzz_1e21_V_per_m2": -3.82, "asymmetry": 0.87, "Vzz_axis": "towards a neighbouring O", "isotope": "39K", "quadrupole_coupling_size_MHz": 5.57, "highest_NQR_line_MHz": 3.12}, "K6": {"Vzz_1e21_V_per_m2": 3.15, "asymmetry": 0.64, "Vzz_axis": "at 58° to its shortest bond (to O)", "isotope": "39K", "quadrupole_coupling_size_MHz": 4.59, "highest_NQR_line_MHz": 2.45}, "Pb1": {"Vzz_1e21_V_per_m2": -35.2, "asymmetry": 0.86}, "Pb2": {"Vzz_1e21_V_per_m2": -33.8, "asymmetry": 0.98}, "O1": {"Vzz_1e21_V_per_m2": 7.69, "asymmetry": 0.08, "isotope": "17O", "quadrupole_coupling_size_MHz": 4.76, "highest_NQR_line_MHz": 1.43}, "O2": {"Vzz_1e21_V_per_m2": 7.12, "asymmetry": 0.06, "isotope": "17O", "quadrupole_coupling_size_MHz": 4.41, "highest_NQR_line_MHz": 1.32}, "O3": {"Vzz_1e21_V_per_m2": -6.32, "asymmetry": 0.69, "isotope": "17O", "quadrupole_coupling_size_MHz": 3.91, "highest_NQR_line_MHz": 1.09}, "O4": {"Vzz_1e21_V_per_m2": 7.15, "asymmetry": 0.32, "isotope": "17O", "quadrupole_coupling_size_MHz": 4.42, "highest_NQR_line_MHz": 1.3}, "O5": {"Vzz_1e21_V_per_m2": 7.66, "asymmetry": 0.18, "isotope": "17O", "quadrupole_coupling_size_MHz": 4.74, "highest_NQR_line_MHz": 1.41}}}, "structure": {"cell": {"a": 6.408, "b": 7.6, "c": 12.455, "alpha": 78.82, "beta": 84.11, "gamma": 87.73}, "sites": [["K", "2i", 0.0678, 0.3928, 0.1349], ["K", "2i", 0.0906, 0.8672, 0.1246], ["K", "2i", 0.185, 0.0507, 0.3771], ["K", "2i", 0.1958, 0.5122, 0.378], ["K", "2i", 0.2771, 0.7005, 0.6254], ["K", "2i", 0.4198, 0.407, 0.8835], ["Pb", "2i", 0.2569, 0.2103, 0.6363], ["Pb", "2i", 0.4116, 0.8704, 0.8543], ["O", "2i", 0.0147, 0.242, 0.5265], ["O", "2i", 0.1173, 0.3827, 0.743], ["O", "2i", 0.1467, 0.9483, 0.7446], ["O", "2i", 0.245, 0.6735, 0.9777], ["O", "2i", 0.4212, 0.3067, 0.2422]], "relaxed_in": "r²SCAN", "starting_structure": "a calculated one from the Materials Project"}, "ground_state": {"method": "r²SCAN", "program": "dft", "energy_above_hull_meV_per_atom": 0, "magnetic_order": "none"}, "notes_on_the_results": {"notes": ["Where the asymmetry is near 1, Vzz's sign and axis say little."]}, "run_times": {"this_property": ["r²SCAN single point with electric field gradients (26 atoms, 80 k-points): 22 s on 16 vCPUs (AMD EPYC)."]}}